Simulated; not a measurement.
{"formula": "BaCu2Te2Se6", "space_group": "P-1", "property": "electric field gradients and quadrupole couplings", "method": {"name": "r²SCAN+rVV10", "program": "dft", "known_error": "In our tests on 74 crystals, 83 quadrupole couplings of various elements lay typically 10% from the measured ones, and within 25% four times in five, though small ones can be far off."}, "notes": ["The gradients are for atoms at rest. Vzz is the tensor's principal value of largest size. A coupling is the size of eQVzz/h, for the isotope's tabulated quadrupole moment Q (Stone, IAEA, INDC(NDS)-0833, 2021). A site's number counts its element's sites in the structure's order.", "Spin–orbit coupling is left out, which can move the gradients at and beside Te. In our tests it moved some heavy elements' by next to nothing, and Bi's in Bi₂Se₃ by over half.", "The remaining notes are on the crystal's structure and ground state.", "r²SCAN+rVV10 puts Cu's and Ag's filled d levels too high, so such a compound's gap is typically 0.6 to 1.1 eV too narrow, and can close."], "caution": "Some of these results are doubtful; see the notes after them.", "values": {"sites": {"Ba": {"Vzz_1e21_V_per_m2": 7.01, "asymmetry": 0.82, "isotope": "137Ba", "quadrupole_coupling_size_MHz": 40.0, "highest_NQR_line_MHz": 22.1}, "Cu": {"Vzz_1e21_V_per_m2": -4.47, "asymmetry": 0.3, "Vzz_axis": "at 87° to its shortest bond (to Se)", "isotope": "63Cu", "quadrupole_coupling_size_MHz": 23.8, "highest_NQR_line_MHz": 12.1}, "Te": {"Vzz_1e21_V_per_m2": -81.7, "asymmetry": 0.3}, "Se1": {"Vzz_1e21_V_per_m2": 40.9, "asymmetry": 0.79}, "Se2": {"Vzz_1e21_V_per_m2": -30.7, "asymmetry": 0.74}, "Se3": {"Vzz_1e21_V_per_m2": -27.2, "asymmetry": 0.53}}}, "structure": {"cell": {"a": 7.314, "b": 6.694, "c": 7.172, "alpha": 69.39, "beta": 76.39, "gamma": 66.38}, "sites": [["Ba", "1a", 0, 0, 0], ["Cu", "2i", 0.4924, 0.1927, 0.6356], ["Te", "2i", -0.0286, 0.3429, 0.3289], ["Se", "2i", 0.2842, 0.6354, 0.3573], ["Se", "2i", 0.2946, 0.3258, 0.9121], ["Se", "2i", 0.3072, 0.9906, 0.5971]], "relaxed_in": "r²SCAN+rVV10", "starting_structure": "a calculated one from the Alexandria database"}, "ground_state": {"method": "r²SCAN+rVV10", "program": "dft", "energy_above_hull_meV_per_atom": 97, "magnetic_order": "none"}, "notes_on_the_results": {"notes": ["By Löwdin's projections, Cu's d orbitals hold 9.59 electrons, and dxy + dx²−y² − (dxz + dyz)/2 − dz² is −0.32, with z along the axis of Vzz. These counts move charge from anions to cations, so they compare only between sites with like neighbours, and to about 0.03 electron. A positive imbalance makes Vzz more positive, but uneven p orbitals, which aren't counted, often outweigh it.", "Where the asymmetry is near 1, Vzz's sign and axis say little.", "The remaining notes are on the crystal's structure and ground state.", "The crystal's relaxation moved far from the starting structure."]}, "run_times": {"this_property": ["r²SCAN+rVV10 single point with electric field gradients (11 atoms, 144 k-points): 20 s on 16 vCPUs (AMD EPYC).", "r²SCAN+rVV10 single point (11 atoms, 144 k-points): 31 s on 16 vCPUs (AMD EPYC).", "Together these used 14 vCPU-minutes."]}}